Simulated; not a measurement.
{"formula": "Rh4PdAl5", "space_group": "P4/mmm", "property": "plasma frequency and Fermi velocity", "method": {"name": "r²SCAN", "program": "The DFT code and BoltzTraP2 26.3.1", "known_error": "In our tests on 28 metals, its plasma frequencies missed the measured ones by 13% in the median and were mostly too high, most of all in the magnets Fe and FeSn, at 1.7 and 2.6 times the measured."}, "notes": ["BoltzTraP2 interpolated the bands from 2484 irreducible k-points. The sums over the Fermi surface are at 300 K, without spin–orbit coupling. The plasma frequency is Drude's, unscreened. All electrons are taken to have one mean free path λ, which isn't calculated. Correlations that make electrons heavier are left out."], "values": {"plasma_frequency_eV": 4.29, "rms_fermi_velocity_1e5_m_per_s": 6.19, "resistivity_times_mean_free_path_1e-16_ohm_m2": 18.6, "lowest_plasma_frequency_eV": 4.09, "highest_plasma_frequency_eV": 4.67, "resistivity_times_mean_free_path_along_best_axis_1e-16_ohm_m2": 18.0, "resistivity_times_mean_free_path_along_worst_axis_1e-16_ohm_m2": 18.9}, "structure": {"cell": {"a": 2.951, "c": 15.418}, "sites": [["Rh", "2g", 0, 0, 0.2058], ["Rh", "2g", 0, 0, 0.4025], ["Pd", "1a", 0, 0, 0], ["Al", "1d", 0.5, 0.5, 0.5], ["Al", "2h", 0.5, 0.5, 0.1061], ["Al", "2h", 0.5, 0.5, 0.3035]], "relaxed_in": "r²SCAN", "starting_structure": "a calculated one from the Alexandria database"}, "ground_state": {"method": "r²SCAN", "program": "dft", "energy_above_hull_meV_per_atom": 19, "magnetic_order": "none"}, "notes_on_the_results": {"notes": ["The plasma frequency is 4.09 eV in the ab plane and 4.67 along c, with a root mean square of 4.29. On their own k-mesh, these sums have 0.25 states per eV and atom at the Fermi level.", "The resistivity times λ is 18.9 × 10⁻¹⁶ Ω m² in the ab plane and 18.0 along c, with a harmonic mean of 18.6."]}, "run_times": {"this_property": ["r²SCAN single point with band energies (10 atoms, 507 k-points, bands at 70 k-points): 17 s on 4 vCPUs (AMD EPYC).", "r²SCAN single point with band energies, 9 runs (10 atoms, 507 k-points): from 4 s (bands at 156 k-points) to 20 s (bands at 1,242 k-points) on 16 vCPUs (AMD EPYC), summing to 95 s.", "BoltzTraP2, band interpolation and Boltzmann transport, 5 runs (10 atoms): from 8 s (11 bands, 70 irreducible k-points) to 67 s (11 bands, 2,484 irreducible k-points) on 4 vCPUs (AMD EPYC), summing to 2.1 min.", "Together these used 35 vCPU-minutes."]}}